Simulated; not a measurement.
{"formula": "SrPd2O4", "space_group": "I4_1/a", "property": "orbital make-up of the electronic states", "method": {"name": "r²SCAN, with Löwdin's projections of the states", "program": "our DFT code", "known_error": "In our tests on 61 crystals, our DFT code and VASP agreed within 0.05 eV on a centre and 1 point on a share nine times in ten, but another choice of orbitals often changes a share by 10 to 60% of itself, and typically moves a centre by 0.1 eV, or by 0.3 for an early metal's d and 0.7 for a metal's p."}, "notes": ["Our DFT code projects the states on free atoms' orbitals, made orthogonal by Löwdin's method, and our own script averages over energy, so counts and shares are approximate.", "A shell's centre is the mean energy of the middle 80% of its filled states, over all its element's atoms, and its marks are the means around their 10% and 90% points. Its count includes its share of the bonds, so a formally empty shell has one too.", "What a shell has below the lowest energy that is counted, as in the 2s bands of N, O and F, is left out, so its count can be short.", "Energies are from the Fermi level, and states are counted down to −12 eV. A shell may have gaps between its marks, so its centre is a mean and needn't be a level. Weight in a distant band can pull a mark far out, and the centre too.", "Densities of states are of both spins, and are converged to about 5%, except beside narrow peaks and in dips. Those at the Fermi level are averaged over about 0.1 eV, so beside a steep edge they take in its tail.", "The rest of the states lies in shells that aren't named, such as most elements' outer s, or in no orbital, as between the atoms. Most metals' empty p shells aren't projected on, so their neighbours' counts and shares take in part of that weight.", "The empty d shell of Sr is projected on for the shares, and not for the counts.", "The d shell of Sr is wide enough to take in part of the neighbours' states, so its weight at the Fermi level can be too high.", "The remaining notes are on the crystal's structure and ground state.", "Without a U, r²SCAN can turn an insulating oxide or halide with moments into a metal.", "r²SCAN can give a metal moments that are too large, or that the real one lacks, and can choose the wrong order."], "structure": {"origin_choice": 2, "cell": {"a": 6.02, "c": 10.24}, "sites": [["Sr", "4a", 0, 0.25, 0.125], ["Pd", "8d", 0, 0, 0.5], ["O", "16f", 0.1475, 0.0293, 0.3286]], "relaxed_in": "r²SCAN", "starting_structure": "a calculated one from the Alexandria database"}, "values": {"filled_shells": {"Pd 4d": {"electrons_per_atom": 8.2, "centre_eV": -3.04, "lower_mark_eV": -5.8, "upper_mark_eV": -0.7}, "O 2p": {"electrons_per_atom": 4.9, "centre_eV": -3.07, "lower_mark_eV": -5.7, "upper_mark_eV": -0.7}}, "states_at_the_fermi_level_per_eV_per_atom": 0.34, "mean_states_per_eV_per_atom_in_ranges_from_the_fermi_level": {"−1.5 to 0 eV": 1.01, "−0.3 to 0 eV": 0.54, "0 to 0.3 eV": 0.39, "0 to 1.5 eV": 0.19}, "shares_at_the_fermi_level_percent": {"O 2p": 47, "Pd 4d": 46, "Sr 4d": 2, "the rest": 5}, "states_at_the_fermi_level_per_eV_per_atom_of_its_element": {"Sr 4d": 0.039, "Pd 4d": 0.55, "O 2p": 0.28}}, "ground_state": {"method": "r²SCAN", "program": "our DFT code", "energy_above_hull_meV_per_atom": 48, "magnetic_order": "ferromagnetic"}, "notes_on_the_results": {"notes": ["Within 1.5 eV of the Fermi level the density of states, per eV and atom and averaged over about 0.1 eV, is highest (1.37) at −0.95 eV. It stays above half of that from −2.38 to −0.23 eV, which reaches beyond those 1.5 eV. Within 1.5 eV of the Fermi level it is lowest (0.000) at +1.35 eV."]}, "run_times": {"this_property": ["Our DFT code, r²SCAN single point with density of states, 2 runs (14 atoms, 7×7×7 k-mesh, 13×13×13 k-mesh for the density of states, spin-polarised): 56 to 76 s each on 16 vCPUs (AMD EPYC).", "Of these, the runs added for the analysis of the shells (methods run: r²SCAN) used 15 vCPU-minutes.", "Of these, the runs added for the analysis of the Fermi level (methods run: r²SCAN) used 20 vCPU-minutes.", "A calculation may also rest on runs that weren't added for it."]}}